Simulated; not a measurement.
{"material": "rutile TiO₂ with 2 Bi for Ti and 1 O vacancy in 12 formula units, in the lowest arrangement found, stress-free", "wanted": "its energy against competing phases", "series": ["rutile TiO₂ with 2 M for Ti and 1 O vacancy in 12 formula units, in the lowest arrangement found, stress-free: M changes", "rutile TiO₂ with n times 2 Bi for Ti and 1 O vacancy, in the lowest arrangement found, stress-free: the share changes"], "method": "Plane-wave PAW DFT in VASP 6.6.1 (a patched build, r10), at 0 K and without spin, in a neutral periodic cell, Ti₁₀Bi₂O₂₃. It has a cutoff of 600 eV, mostly the GW potentials, a correction for Pulay stress, and 8 k-points, moved a quarter of a step off Γ. The learned potential PET-MAD relaxed all 38 distinct arrangements of the added and missing atoms. It then searched for distortions from 212 shaken starts, and PBEsol relaxed its lowest 2 minima and went on from the lowest. The arrangements had two searches, of which the second and longer favoured symmetric ones, and replaced the first only if PBEsol put it 3 meV per formula unit lower. Each functional relaxed the atoms and the lattice itself, and went on downhill wherever a vibration at Γ was unstable, alone or with a strain, whose stiffness was taken from the learned potential. So only distortions with this cell's period were tried. Each other phase has its own search and relaxations, in a cell and on a k-mesh of its own. The α-PbO₂-type cell had no test of its vibrations in DFT. HSE06's energies are for the r²SCAN+rVV10 structures, as PBEsol's on a fine k-mesh plus the hybrid's change from it on a coarse one.", "definitions": "A formula unit is that of the undoped host, TiO₂, with its share of any added or missing atoms. Energies have no zero-point or thermal part, and no surfaces. A cell's framework is the bonds of the cations on Ti's sites, up to 1.3 times each one's mean length. The cell counts as its phase while it keeps most of the ideal framework's bonds, gains few others, and keeps roughly its shape, so it may be tilted, distorted, or rebuilt around a dopant. Coordinations are Hoppe's effective ones.", "known_errors": ["Against measurements, where the first method is judged by marks that were set beforehand.", "The enthalpy from undoped rutile to anatase, brookite and α-PbO₂-type TiO₂, in r²SCAN+rVV10, PBEsol, the LDA and HSE06: 3 changes are off by 169%, 287%, 240% and 305% of their mean size (mark 50%); the sign is right in 0, 0, 0 and 0 of 3 (mark 100%). That misses.", "Every method here puts undoped anatase, brookite and α-PbO₂-type TiO₂ below rutile, though all three are measured to lie above it.", "In four cases, finer k-meshes moved these energies by up to 1.5 meV per formula unit (6% of that difference), and HSE06's by up to 4 meV (1% of that one).", "A doped cell is one arrangement, and not an average over them. So the arrangement, and the cell's shape, can decide the sign of a change, and of a trend with the share.", "The learned potential slightly favours polar forms. Of the first 135 cells that were searched again from another seed, two ended lower, by 1 and 4 meV per formula unit. "], "doubts": ["Some of these results are doubtful; see the notes after them."], "the anatase phase's energy over the rutile one's, in meV per formula unit": {"r²SCAN+rVV10": -51.5, "PBEsol": -93.5, "LDA": -70.7, "HSE06": -122.9, "methods_agree_on_the_sign": "yes"}, "the α-PbO₂-type phase's energy over the rutile one's, in meV per formula unit": {"r²SCAN+rVV10": -119.2, "PBEsol": -98.4, "LDA": -119.7, "HSE06": -81.7, "methods_agree_on_the_sign": "yes"}, "changes": {"from": "rutile TiO₂, stress-free", "the anatase phase's energy over the rutile one's, in meV per formula unit": {"r²SCAN+rVV10": -47.2, "PBEsol": -30.7, "LDA": -36.1, "HSE06": -31.6, "methods_agree_on_the_sign": "yes"}, "the α-PbO₂-type phase's energy over the rutile one's, in meV per formula unit": {"r²SCAN+rVV10": -92.6, "PBEsol": -76.0, "LDA": -91.2, "HSE06": -75.5, "methods_agree_on_the_sign": "yes"}}, "each_phase_in_r²SCAN+rVV10": {"rutile": {"space_group": "Pm", "a_b_c_A": [4.646, 4.646, 3.152], "volume_per_formula_unit_A3": 33.74, "mean_bond_A_and_coordination": {"Bi": [2.256, 4.8], "Ti": [1.918, 5.1]}, "framework's_bonds": {"ideal": 69, "lost": 2, "new": 2}, "largest_shift_from_an_ideal_site_A": 1.12, "HSE06_gap_eV": 3.48}, "anatase": {"space_group": "P1", "a_b_c_A": [3.656, 3.54, 11.28], "volume_per_formula_unit_A3": 36.36, "mean_bond_A_and_coordination": {"Bi": [2.266, 5.0], "Ti": [1.913, 5.1]}, "framework's_bonds": {"ideal": 69, "lost": 3, "new": 2}, "largest_shift_from_an_ideal_site_A": 1.09, "HSE06_gap_eV": 3.66}, "α-PbO₂-type": {"space_group": "P-1", "a_b_c_A": [4.838, 5.439, 4.889], "volume_per_formula_unit_A3": 32.07, "mean_bond_A_and_coordination": {"Ti": [1.925, 5.2], "Bi": [2.294, 5.1]}, "framework's_bonds": {"ideal": 69, "lost": 2, "new": 7}, "largest_shift_from_an_ideal_site_A": 1.24, "HSE06_gap_eV": 3.64}}, "notes_on_the_results": {"doubts": ["The rutile cell is partly rebuilt, since its framework has 2 bonds that the ideal phase lacks.", "The anatase cell is partly rebuilt, since its framework has 2 bonds that the ideal phase lacks.", "The α-PbO₂-type cell is partly rebuilt, since its framework has 7 bonds that the ideal phase lacks."]}, "run_times": ["a search with the learned potential PET-MAD, 3 runs (35 atoms): 234 to 436 s each on 16 vCPUs (AMD EPYC, Intel Xeon).", "a search with the learned potential PET-MAD, 3 runs (35 atoms): 282 to 521 s each on 32 vCPUs (AMD EPYC, Intel Xeon).", "PBEsol relaxation in VASP, 9 runs (35 atoms): 218 to 1,261 s each on 32 vCPUs (AMD EPYC, Intel Xeon).", "PBEsol forces on displaced atoms in VASP, 23 runs (35 atoms): 1,132 to 3,259 s each on 32 vCPUs (AMD EPYC, Intel Xeon).", "r²SCAN+rVV10 relaxation in VASP, 5 runs (35 atoms): 773 to 2,063 s each on 32 vCPUs (AMD EPYC, Intel Xeon).", "PBEsol permittivity and Born charges by perturbation theory in VASP, 3 runs (35 atoms): 1,540 to 2,454 s each on 32 vCPUs (AMD EPYC).", "r²SCAN+rVV10 forces on displaced atoms in VASP, 20 runs (35 atoms): 749 to 1,899 s each on 32 vCPUs (AMD EPYC, Intel Xeon).", "r²SCAN+rVV10 relaxation under constant forces in VASP, 4 runs (35 atoms): 668 to 2,000 s each on 32 vCPUs (AMD EPYC, Intel Xeon).", "r²SCAN+rVV10 levels on a fine mesh in VASP (35 atoms): 803 s on 32 vCPUs (AMD EPYC).", "PBEsol relaxation under constant forces in VASP, 2 runs (35 atoms): 464 to 477 s each on 32 vCPUs (AMD EPYC, Intel Xeon).", "PBEsol levels on a fine mesh in VASP, 4 runs (35 atoms): 393 to 603 s each on 32 vCPUs (AMD EPYC).", "LDA relaxation in VASP, 4 runs (35 atoms): 312 to 914 s each on 32 vCPUs (AMD EPYC, Intel Xeon).", "LDA forces on displaced atoms in VASP, 18 runs (35 atoms): 192 to 2,120 s each on 32 vCPUs (AMD EPYC, Intel Xeon).", "LDA permittivity and Born charges by perturbation theory in VASP (35 atoms): 1,061 s on 32 vCPUs (AMD EPYC).", "LDA relaxation under constant forces in VASP, 2 runs (35 atoms): 337 to 472 s each on 32 vCPUs (AMD EPYC).", "LDA levels on a fine mesh in VASP (35 atoms): 693 s on 32 vCPUs (AMD EPYC).", "HSE06 single point in VASP, 3 runs (35 atoms): 724 to 2,425 s each on 32 vCPUs (AMD EPYC, Intel Xeon).", "dielectric-dependent hybrid single point in VASP (35 atoms): 2,118 s on 32 vCPUs (AMD EPYC)."]}